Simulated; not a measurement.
{"formula": "In2O3", "space_group": "Ia-3", "property": "point defect", "of": {"defect": "Mg on In's site", "site": ["In", "24d", 0.2839, 0, 0.25]}, "method": {"name": "HSE06 supercell at one k-point, with the atoms relaxed from where r²SCAN left them after a search in PBEsol, and corrected for its size, with r²SCAN's changes of energy in a larger supercell of 160 atoms", "program": "VASP 6.6.1, with our DFT code for the band gap and the permittivities, and pydefect 0.10.1 for the correction", "known_error": "Only two deep acceptors' levels were checked, which were 0.06 and 0.13 eV deeper than measured; it binds localised holes less deeply than our study in r²SCAN, by up to 2 eV in the widest gaps; those tests had no larger supercell and no relaxation in the hybrid."}, "notes": ["This Mg has no valence electron left to give once the defect's charge is −1, so at +1 the further holes are on the host's atoms, some of which may have formed a new bond. Only the nearest neighbours are listed, so longer bonds may be left out. An element's sites are numbered in the order in which the structure lists them.", "The remaining notes are on the crystal's structure and ground state.", "The gap of an oxide of Zn, Cd, In or tetravalent Sn in r²SCAN is often half the real one."], "caution": "Some of these results are doubtful; see the notes after them.", "structure": {"cell": {"a": 10.158}, "sites": [["In", "8a", 0, 0, 0], ["In", "24d", 0.2839, 0, 0.25], ["O", "48e", 0.0954, 0.1402, 0.6321]], "relaxed_in": "r²SCAN", "starting_structure": "a measured one from the Crystallography Open Database"}, "values": {"host_band_gap_eV": 2.6, "stable_charges": null, "transition_levels": [{"charges": "+2/+1", "above_valence_band_eV": null, "below_conduction_band_eV": null}, {"charges": "+1/-1", "above_valence_band_eV": null, "below_conduction_band_eV": null}]}, "ground_state": {"method": "r²SCAN", "program": "our DFT code", "energy_above_hull_meV_per_atom": 0, "magnetic_order": "none"}, "notes_on_the_results": {"notes": ["Charges from +3 to −1 were calculated, in a supercell of 80 atoms whose images lie 10.2 Å apart. There, at one mean-value k-point, away from Γ, VASP relaxed 49 defect structures with PBEsol, and then, with r²SCAN, the best at each charge that the defect held. A relaxation stops, often at its first step in the second functional, once it is predicted to gain under 4 meV more in the first or 8 meV in the second, and that gain is counted. One that runs out of steps may have up to 50 meV left. The size correction (after Kumagai and Oba) uses a static permittivity of 10.5. Each of two sites of In had its own search through the charges. The numbers here are for the site In2, on which the defect costs least in r²SCAN, to within 0.05 eV, at a charge of +1.", "VASP then relaxed the perfect cell and six of the defect's structures in HSE06, on the same lattice. The perfect cell's atoms hardly moved. The valence-band top is the perfect cell's highest level, moved by r²SCAN's step from its k-point to the true top, and the gap of 2.6 eV is HSE06's by our DFT code.", "The study in r²SCAN has these doubts. At a charge of +1, but for the move of the valence-band top to HSE06's, holes are bound hardly more deeply than in the perfect crystal, if at all, and may lie on the host. So that charge isn't counted. The charge 0 misses being stable by 0.12 eV. But its hole is taken to move with the valence-band top from r²SCAN to HSE06, which adds 0.72 eV, while those at +1 aren't, in much the same structure. So it may be stable, and its energy and levels aren't settled. Whether a charge more positive than 0 is stable isn't known, since that turns on an energy that this method can't give. The hybrid started only from its structures, so a level beside a charge of +1 isn't settled here either.", "With r²SCAN, VASP also relaxed the states that are stable or nearly so in a larger supercell, of 160 atoms whose images lie 14.4 Å apart, and corrected them likewise. That changed their energies by −0.01 eV at +1, +0.01 eV at 0 and +0.01 eV at −1. HSE06 wasn't run in that cell, and its energies at those charges are given the same changes.", "As the Fermi level rises through the gap, the defect's charge seems to go from +2 to +1, then −1. (+2/+1) isn't settled, and came out 0.01 eV above the valence-band top and 2.59 eV below the conduction-band bottom. (+1/−1) isn't settled, and came out 1.20 eV above the valence-band top and 1.40 eV below the conduction-band bottom. It takes more than one electron at once (negative U), and there the charge 0 lies 0.39 eV higher.", "Counting from the valence-band top, the study from r²SCAN's energies, in the same gap, has (+1/−1) at 1.11 eV. Not all of that study's levels are settled.", "At a charge of −1, it has 6 O at 2.09 to 2.21 Å, where In had 6 O at 2.14 to 2.22 Å. At a charge of +1, it has 6 O at 2.06 to 2.14 Å, where In had 6 O at 2.14 to 2.22 Å, and 2 O atoms have moved 0.8 Å off their sites. At a charge of +2, with one unpaired electron and 73% of the atoms' spin on one O, it has 6 O at 2.05 to 2.18 Å, where In had 6 O at 2.14 to 2.22 Å, and 2 O atoms have moved 0.8 Å off their sites.", "At a charge of +3 the run of a structure that isn't among the stable ones in r²SCAN didn't finish soundly, and is left out.", "The defect's own relaxation in HSE06 gained 0.27 eV at +2, 0.04 eV at +1, 0.04 eV at 0 and 0.02 eV at −1.", "The following capture's numbers are only for information, and aren't settled, since one of its two states isn't counted as stable. At a charge of 0 the defect can capture an electron from the conduction-band bottom, which frees 1.79 eV. The atoms then move, by 2.6 amu^½ Å in mass-weighted distance, and give 1.32 eV to phonons, so the emission peaks at 0.47 eV. Of that relaxation, 0.28 eV is the correction for the cell's size, mostly for the ions' polarisation beyond it. The motion and its forces are only those within the cell. By the forces that set off that motion, the phonons' mean energy is 48 meV, and so the Huang–Rhys factor is 27. That makes the band 0.59 eV wide at half its height in the cold, and 0.69 eV at 300 K. The two states' parabolas cross 0.04 eV up, which is the classical barrier to capture without light. Any error in HSE06's gap passes into these energies. This capture is at the level (0/−1), 0.81 eV above the valence-band top and 1.79 eV below the conduction-band bottom. That isn't among the levels above, since the state at a charge of 0 misses being stable by 0.39 eV where it comes nearest. In that state, with one unpaired electron and 65% of the atoms' spin on one O, it has 6 O at 2.09 to 2.18 Å, where In had 6 O at 2.14 to 2.22 Å.", "That near the valence-band top, and at so high a charge, (+2/+1) may not lie in the gap at all, given the error of the correction for the cell's size.", "The levels on the other site are only for information, and are from r²SCAN's energies in the first supercell, counted from HSE06's valence-band top. On In1 it costs 0.05 eV less in mid-gap, and has (+2/+1) at 0.28 eV; (+1/0) unsettled at 0.43 eV; (0/−1) at 0.87 eV.", "HSE06 often makes so wide a gap too narrow, by a few tenths of an eV or, in the widest, by over 2 eV, so levels may lie further from one edge or both than is given, and one just inside the true gap may be missed."]}, "run_times": {"this_property": ["Our DFT code, r²SCAN single point (40 atoms, 3×3×3 k-mesh): 7 s on 4 vCPUs (AMD EPYC).", "Our DFT code, HSE06 single point with band energies (40 atoms, 3×3×3 k-mesh, bands at 4 k-points): 1.7 min on 32 vCPUs (AMD EPYC).", "Our DFT code, r²SCAN single point with band energies (40 atoms, 32 k-points, bands at 4 k-points): 18 s on 4 vCPUs (AMD EPYC).", "Our DFT code, r²SCAN DFPT Γ-point phonons, permittivity and Born charges with their ground state (40 atoms, 3×3×3 k-mesh, 3×3×3 k-mesh for the density and further k-points of its own for the field's response): 2.6 min on 16 vCPUs (AMD EPYC).", "pydefect, finite-size charge corrections, 75 runs: 1 to 4 s each on 4 vCPUs, summing to 2.8 min.", "Its runs, timed or not, include those on the perfect crystal, and the semilocal search for the defect's structures."]}}